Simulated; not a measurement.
{"material": "amorphous Ti₄₂Bi₃₃Nb₂₅ oxide", "family": "optical oxide films and glasses", "design": {"base": "Ti", "second": "Bi", "second_percent": 33, "third": "Nb", "third_percent": 25, "fourth": null, "fourth_percent": 0}, "nominal_atomic_percent": {"Bi": 11.15, "Nb": 8.45, "O": 66.22, "Ti": 14.19}, "method": "One cell of this glass, which learned potentials quenched from the melt and DFT then relaxed. One cell's values scatter about the glass's. Springs kept the hot anions from pairing. So fast a quench leaves more disorder than a real glass has, and the composition may really crystallise or unmix. VASP then calculated the cells in r²SCAN+rVV10 at one k-point, without spin. A cell counts as relaxed if no force is over 0.15 eV/Å. A learned potential proposes how the ions follow a strain or a field, and directions in which it slides are pinned. That can leave one cell's modulus a fifth too high. The moduli are Voigt's averages, an upper bound. Neighbours are counted within 1.32 times the cation's usual distance to its three nearest anions, and their means are over the cations. The mean bond length averages each kind of bond's median. The formation energy is from the elements' crystals and molecules, whose runs had their own cutoff and k-meshes, with no correction. The electrons' responses are plain r²SCAN's. ε∞ and the Born charges are from our DFT code, by perturbation theory on a 3×3×3 mesh, and the ions' part of κ from its r²SCAN+rVV10 forces at one k-point. For the charges and the ions' part, our DFT code first relaxed each cell's atoms and volume again, in r²SCAN+rVV10. ε∞, the other values and any relaxed structure shown are of the cells as VASP had relaxed them. The spectrum is VASP's, of independent electrons on a 2×2×2 mesh, with the empty bands raised by HSE06's shift. Tauc's line is fitted where α is 30,000 to 200,000 per cm, and no gap is given where it ends well below the cells' lowest transitions. The index is at 633 nm, from our DFT code's ε∞, with that spectrum's dispersion.", "check_against_measurements": {"summary": "Against measurements on dense films and bulk glasses of oxides and oxynitrides, this method's mean error, and its root-mean-square error in a change, were: density 1% low and 5% (45 cases); Young's modulus 18% low and 21% (29 cases); index 1% high and 3% (34 cases); dielectric constant κ 3% low and 37% (76 cases); Tauc gap 13% low and 23% (31 cases, and 1 with no value). Over amorphous materials of all sorts, they were 1% high and 2% for 50 bond lengths, and 1% high and 13% for 53 coordination numbers. No formation energy or thermal conductivity was compared. Those cases had ε∞, the Born charges and the forces from VASP, so the index and κ with our DFT code's haven't been compared with measurements.", "properties": {"density": {"bar": "met", "least_change_taken_as_resolved": "12%"}, "Young's modulus": {"bar": "missed, with an error in a change of 21% (23% among films), against a bar of 11% and 64% for predicting no change", "least_change_taken_as_resolved": "26%"}, "refractive index": {"bar": "missed, with an error in a change of 4.1% among films, against a bar of 3.5% and 19% for predicting no change", "least_change_taken_as_resolved": "7%"}, "dielectric constant κ": {"bar": "missed, with an error in a change of 37% (45% among films), against a bar of 15% and 90% for predicting no change", "least_change_taken_as_resolved": "57%"}, "Tauc gap": {"bar": "missed, with an error in a change of 23%, against a bar of 9% and 39% for predicting no change", "least_change_taken_as_resolved": "26%"}, "mean bond length": {"bar": "missed, with an error in a change of 2.7% among films, against a bar of 2% and 22% for predicting no change", "least_change_taken_as_resolved": "4%"}, "mean coordination number": {"bar": "missed, with an error in a change of 13% (15% among films), against a bar of 10% and 69% for predicting no change", "least_change_taken_as_resolved": "17%"}}}, "atoms_in_the_cell": {"Bi": 11, "Nb": 9, "O": 67, "Ti": 14}, "density_g_per_cm3": 5.627, "youngs_modulus_gpa": 61.238, "mean_coordination": 5.618, "mean_bond_length_angstrom": 2.09, "formation_energy_ev_per_atom": -2.63, "static_dielectric_constant": 26.25, "refractive_index": 2.316, "tauc_gap_ev": 3.746, "bulk_modulus_gpa": 61.1, "shear_modulus_gpa": 22.971, "electronic_dielectric_constant": 5.045, "hse06_gap_between_levels_at_gamma_ev": 3.734, "failures": [], "structure_from_the_learned_potential": {"cubic_cell_side_angstrom": 11.314, "positions_angstrom": {"Bi": [[2.722, 3.629, 5.672], [9.765, 9.033, 5.605], [1.453, 0.834, 7.436], [6.075, 2.266, 2.441], [2.815, 7.424, 11.14], [2.467, 9.139, 4.706], [10.997, 9.322, 9.634], [5.008, 6.679, 6.33], [3.932, 3.975, 9.352], [6.752, 9.812, 8.467], [9.485, 0.679, 0.076]], "Nb": [[10.975, 5.929, 5.152], [0.11, 9.451, 2.179], [0.495, 1.359, 3.127], [2.952, 3.652, 1.52], [6.477, 9.194, 0.62], [6.101, 9.581, 4.163], [5.337, 0.898, 6.637], [7.216, 4.663, 8.225], [4.07, 11.065, 10.362]], "O": [[9.636, 4.299, 4.99], [11.037, 10.303, 0.482], [6.393, 1.01, 8.114], [7.557, 6.08, 9.535], [2.354, 0.833, 9.394], [1.643, 10.944, 2.738], [1.528, 8.443, 1.687], [9.073, 5.049, 2.103], [4.166, 5.834, 10.395], [3.621, 1.577, 6.867], [4.734, 10.409, 0.878], [6.96, 1.816, 0.507], [6.258, 8.047, 5.155], [4.122, 10.16, 3.693], [1.865, 5.582, 5.277], [5.431, 5.476, 8.365], [2.952, 9.421, 9.976], [11.078, 10.871, 8.119], [11.312, 9.305, 4.186], [2.378, 7.422, 8.409], [9.247, 10.505, 9.809], [7.022, 8.434, 10.215], [10.267, 1.998, 7.257], [2.643, 0.182, 0.395], [0.32, 7.252, 6.413], [7.163, 4.075, 3.779], [6.473, 0.156, 3.251], [4.68, 1.538, 10.262], [8.357, 1.901, 2.894], [0.314, 6.12, 3.384], [5.987, 2.077, 5.337], [3.166, 7.326, 3.731], [6.009, 8.824, 2.48], [3.739, 8.515, 6.295], [7.504, 7.492, 1.116], [2.776, 4.047, 3.424], [10.315, 0.101, 2.859], [5.67, 10.559, 5.891], [9.998, 8.219, 2.137], [9.484, 7.03, 4.95], [2.545, 4.671, 7.783], [9.225, 4.748, 8.314], [7.926, 10.388, 1.313], [6.475, 3.375, 9.376], [2.37, 3.328, 10.902], [1.463, 2.16, 1.599], [11.222, 1.573, 10.452], [6.233, 10.807, 10.36], [7.807, 3.281, 6.838], [4.691, 3.741, 1.157], [8.171, 9.907, 4.227], [8.452, 1.488, 9.563], [4.74, 4.395, 5.516], [5.229, 7.973, 8.375], [6.978, 5.506, 6.42], [3.874, 1.541, 2.455], [9.872, 6.762, 11.082], [10.71, 2.878, 3.046], [2.091, 10.173, 7.146], [2.421, 5.497, 1.455], [11.304, 4.671, 6.733], [8.525, 10.926, 7.058], [1.168, 1.514, 4.775], [9.566, 7.998, 8.528], [4.517, 10.561, 8.41], [0.14, 6.061, 9.065], [4.921, 7.938, 11.299]], "Ti": [[9.747, 3.637, 6.838], [6.596, 1.623, 10.095], [9.43, 0.528, 8.187], [8.278, 11.29, 2.926], [1.595, 1.599, 10.936], [2.154, 5.924, 3.355], [3.451, 11.172, 2.165], [6.532, 3.897, 5.414], [9.084, 6.814, 1.412], [9.624, 6.416, 9.334], [5.755, 6.922, 9.802], [9.059, 3.692, 3.254], [1.278, 6.12, 7.693], [3.269, 9.091, 8.013]]}}, "structure_relaxed_by_dft": {"cubic_cell_side_angstrom": 11.291, "positions_angstrom": {"Bi": [[2.685, 3.636, 5.68], [9.769, 9.027, 5.634], [1.448, 0.862, 7.415], [6.044, 2.257, 2.445], [2.771, 7.398, 11.048], [2.427, 9.157, 4.711], [10.932, 9.31, 9.618], [4.962, 6.635, 6.345], [3.931, 3.951, 9.36], [6.828, 9.781, 8.444], [9.423, 0.694, 0.092]], "Nb": [[10.958, 5.945, 5.147], [0.086, 9.423, 2.156], [0.506, 1.317, 3.147], [2.895, 3.645, 1.509], [6.46, 9.169, 0.615], [6.079, 9.516, 4.162], [5.327, 0.859, 6.647], [7.209, 4.641, 8.226], [4.077, 11.045, 10.326]], "O": [[9.643, 4.306, 4.987], [10.966, 10.277, 0.457], [6.404, 0.988, 8.113], [7.553, 6.049, 9.543], [2.379, 0.842, 9.373], [1.645, 10.883, 2.734], [1.493, 8.423, 1.61], [9.073, 4.995, 2.066], [4.198, 5.817, 10.411], [3.627, 1.596, 6.836], [4.753, 10.421, 0.882], [6.951, 1.778, 0.509], [6.218, 7.972, 5.138], [4.128, 10.118, 3.687], [1.861, 5.628, 5.273], [5.426, 5.466, 8.357], [2.952, 9.426, 9.936], [11.047, 10.863, 8.1], [0.003, 9.255, 4.166], [2.416, 7.42, 8.418], [9.156, 10.501, 9.76], [7.051, 8.402, 10.194], [10.316, 2.036, 7.261], [2.648, 0.18, 0.392], [0.331, 7.294, 6.414], [7.186, 4.05, 3.805], [6.456, 0.15, 3.242], [4.667, 1.552, 10.241], [8.353, 1.885, 2.88], [0.285, 6.095, 3.36], [6.032, 2.029, 5.364], [3.119, 7.342, 3.692], [5.996, 8.783, 2.462], [3.74, 8.505, 6.279], [7.489, 7.46, 1.115], [2.724, 4.043, 3.413], [10.309, 0.079, 2.841], [5.686, 10.51, 5.875], [9.941, 8.197, 2.146], [9.445, 7.014, 4.986], [2.566, 4.7, 7.748], [9.219, 4.751, 8.308], [7.921, 10.37, 1.303], [6.405, 3.377, 9.374], [2.304, 3.339, 10.868], [1.448, 2.126, 1.591], [11.198, 1.508, 10.365], [6.215, 10.771, 10.324], [7.819, 3.255, 6.869], [4.635, 3.668, 1.108], [8.141, 9.858, 4.224], [8.445, 1.551, 9.544], [4.73, 4.335, 5.498], [5.247, 7.968, 8.344], [6.962, 5.476, 6.426], [3.857, 1.509, 2.515], [9.858, 6.809, 11.055], [10.718, 2.847, 3.091], [2.068, 10.158, 7.103], [2.392, 5.498, 1.426], [0.016, 4.707, 6.732], [8.53, 10.982, 7.015], [1.146, 1.418, 4.825], [9.486, 7.989, 8.467], [4.518, 10.571, 8.353], [0.148, 6.101, 9.052], [4.906, 7.961, 11.245]], "Ti": [[9.75, 3.66, 6.832], [6.584, 1.623, 10.062], [9.427, 0.586, 8.175], [8.246, 11.25, 2.943], [1.576, 1.584, 10.902], [2.131, 5.927, 3.316], [3.455, 11.129, 2.156], [6.53, 3.858, 5.43], [9.065, 6.783, 1.41], [9.595, 6.425, 9.309], [5.758, 6.922, 9.778], [9.062, 3.667, 3.253], [1.287, 6.153, 7.677], [3.283, 9.111, 7.973]]}}, "run_times": ["r²SCAN response to a field in our DFT code, 8 runs (101 to 103 atoms): 33 to 51 s each on one H100.", "r²SCAN+rVV10 relaxation in our DFT code, 4 runs (101 to 103 atoms): 62 to 433 s each on 8 vCPUs (AMD EPYC, Intel Xeon).", "r²SCAN+rVV10 force constants in our DFT code, along moves proposed by the learned potential PET-MAD-S 1.6, 4 runs (101 to 103 atoms): 146 to 208 s each on 8 vCPUs (AMD EPYC)."]}